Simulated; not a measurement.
{"step": "CH3CH(CH3)OH* → CH3CH(CH3)O* + H*", "covered_by": "Me-amd*, 4 in the cell, or 2.5 a nm²", "abbreviations": {"Me-amd": "N,N'-dimethylacetamidinate, C4H9N2"}, "face": "Rh(111)", "about": "Part of a network of reactions for the thermal atomic layer deposition of Rh on itself. The slab was cut from the crystal at rev-vdW-DF2's lattice (a = 3.811 Å), and is 6.6 Å thick, with its lowest 50% of atoms held. In rev-vdW-DF2's tests of this slab with Cl, CO and an adatom, a finer k-mesh than the energies' moved an energy of adsorption by up to 0.01 eV (0.6%), a wider cell (where the site was the same) by 0.04 eV (2.1%), and more held layers by 0.06 eV (3.0%), where the percentages are of those energies' mean size. The clean slab has no moment in rev-vdW-DF2, but r²SCAN+rVV10 has a magnetic state that is 3 meV an atom lower, which isn't used.", "method": "Plane-wave PAW DFT in our DFT code. rev-vdW-DF2 made the structures and vibrations, from starts that learned potentials proposed, and r²SCAN+rVV10, optB88-vdW and RPBE are single points on those structures. optB88-vdW is close kin to rev-vdW-DF2, so their agreement shows little. RPBE has no dispersion, so it binds large fragments too weakly, to the slab and to each other. A star marks what is adsorbed. Energies are electronic, with no zero-point energy unless they say so. PET-MAD ran with D3 dispersion. The slab is Rh100, with its lowest 50 atoms held, in a cell of 1.57 nm² by 25 Å, with a dipole correction. Its k-mesh is 2×2 shifted for structures and 3×3 for energies, which are extrapolated from a Gaussian smearing of 0.2 eV. Each energy had a search for lower electronic states. rev-vdW-DF2's also tested for a magnet, and the other methods have spin only where it found one. In a bond or a structure the slab's atoms are marked (s) and the layer's (l), and z is from the slab's highest atom under the layer alone. Atoms count as bonded within 1.22 times the sum of their covalent radii plus 0.1 Å, and hollows of different stacking aren't told apart. Wavenumbers are with the slab held still, so by the reduced mass the stretch of a bond to one of its atoms is too low, by up to about half where that atom is much the lighter. The layer is held still too, so the stretch of a heavy atom's bond to one of its light atoms can be several times too low. The layer's copies are spectators, and whatever the equation names is added to them. Every structure has that same count, which stay whole on the slab but are arranged anew, and its energy is taken against the layer alone, as its own search arranged it, which needn't be the lowest way. What is added can squeeze the spectators into the rest of a small cell, which can cost more than on a wide face at this coverage. Only a metal atom that is added, bare or in a complex, may bond to spectators, and not if one of its ligands is their like. Any other bond to one counts as another species, and so as another step. Whether such a layer would form, or last at a process's temperature, isn't tested here. Each reactant and product is at its lowest found, in a cell of its own with the whole layer.", "the_layer_alone_in_rev-vdW-DF2": {"copies_by_their_bonds": {"N to 1 Rh (×2)": 4}}, "search": "The learned potential PET-MAD began 18 scans and 40 guesses with the bonds half made, tried tops in 64 further arrangements of the spectators, and refined the lowest. DFT tried 3 of its lowest paths, and a lower one may exist. Moves between sites, of the spectators too, are taken to be faster than the step.", "known_errors": ["Against 15 barriers of small molecules on Ru, Rh, Ir and NiAl, derived from measurements (three are those of functionals that match molecular beams, one of them RPBE), the mean absolute error was 0.41 eV (46% of the mean size) in rev-vdW-DF2, 0.50 (55%) in r²SCAN+rVV10, 0.35 (39%) in optB88-vdW and 0.16 (18%) in RPBE. On average rev-vdW-DF2 put the 7 from the gas 0.56 eV (77%) too low, the 5 splittings on the surface 0.29 eV (31%) too low and the 3 recombinations 0.28 eV (22%) too high. In rev-vdW-DF2, 29 differences between them of over 0.2 eV (0.87 on average) were 58% off, and 86% had the right sign. So rev-vdW-DF2 missed our pass mark (0.2 eV and 25%, with differences under 50% off and 85% right in sign). RPBE met it. Trends between faces are barely tested. No measured case had a halogen, a precursor or a large ligand, or was on Mo or a silicide.", "That check is of clean faces. Among spectators only two values were checked, water's binding among O on Ru and CO's barrier to burning among O on Rh (with 0.44 of a layer, against the measured 0.5), and the mean absolute error was 0.18 eV (20% of the mean size) in rev-vdW-DF2, 0.33 (37%) in r²SCAN+rVV10, 0.18 (21%) in optB88-vdW and 0.27 (30%) in RPBE. These are too few for a pass.", "A lower arrangement may exist. A fragment that is no step's reactant has seldom had such a start.", "Of 161 random states and tops on covered faces, a search twice as long from another seed found one lower by over 0.1 eV for 29 (18%), by 1.12 eV at most, and only a higher one for 25. It found one for 1 of the 2 that had none.", "In 14 random cases with no spin in the narrower cells, VASP's r²SCAN+rVV10 gave the saddles' heights over their two ends within 0.008 eV of this program's on average (1.0% of their mean size), and 0.04 eV at worst."], "outcome": "The top is a saddle that was converged on DFT's forces, with a negative curvature along its mode. DFT relaxations from its two sides gave the structures before and after it. Those could stop at 0.05 eV/Å, so either may be a shelf and no true minimum.", "top_above_the_reactants_eV": {"covered": {"rev-vdW-DF2": 0.71, "r²SCAN+rVV10": 0.62, "optB88-vdW": 0.75, "RPBE": 1.26, "range": "0.64 eV, 77% of their mean size (0.13 eV without RPBE)"}, "clean": {"rev-vdW-DF2": 0.79, "r²SCAN+rVV10": 0.83, "optB88-vdW": 0.84, "RPBE": 0.97}}, "top_above_the_free_molecule_eV": {"covered": {"rev-vdW-DF2": -0.13, "r²SCAN+rVV10": -0.32, "optB88-vdW": -0.26, "RPBE": 1.63, "range": "1.95 eV, 333% of their mean size (0.19 eV without RPBE)", "signs": "differ, but only by RPBE's"}, "clean": {"rev-vdW-DF2": -0.03, "r²SCAN+rVV10": -0.2, "optB88-vdW": -0.06, "RPBE": 1.02}}, "rise_of_the_top_from_the_clean_face_eV": {"rev-vdW-DF2": -0.09, "r²SCAN+rVV10": -0.12, "optB88-vdW": -0.2, "RPBE": 0.61, "range": "0.81 eV, 318% of their mean size (0.11 eV without RPBE)", "signs": "differ, but only by RPBE's"}, "rates": {"about": "By transition-state theory, at kT/h over the highest in free energy of the top and the two sides, with no tunnelling, diffusion or count of equivalent paths. Where two fragments meet, a constant is per site, and is to be multiplied by both coverages. The adsorbate's atoms vibrate harmonically on a rigid slab, with imaginary modes and those under 50 cm⁻¹ raised to that, which understates the entropy of what is loosely bound. They leave out the layer's own vibrations and the entropy of its arrangements. The products apart have no energy here, so no rise to them is counted.", "°C": [200, 300, 400], "forward": {"rev-vdW-DF2_zero_point_change_to_the_top_eV": -0.21, "rev-vdW-DF2_prefactor_over_the_top_at_300_°C_per_s": "4.3e+11", "log10_rate_constant_per_s": {"rev-vdW-DF2": [6.4, 7.3, 8.0], "r²SCAN+rVV10": [7.2, 8.0, 8.6], "optB88-vdW": [5.8, 6.9, 7.6], "RPBE": [0.4, 2.4, 3.8], "range": [6.8, 5.6, 4.8], "range_without_RPBE": [1.4, 1.1, 1.0]}}, "from_the_gas": {"about": "Of an ideal gas that is trapped at every collision, and then either leaves or takes this step, on 15 sites a nm². It assumes a free way to where the path begins, which may be a ready hole in the layer, so the real chance may be orders of magnitude lower.", "collisions_per_site_and_s_at_10_Pa": [10000.0, 9500.0, 8700.0], "log10_chance_per_collision_if_the_way_in_is_free": {"rev-vdW-DF2": [-1.8, -2.2, -2.5], "r²SCAN+rVV10": [-0.2, -0.6, -1.1], "optB88-vdW": [-0.5, -1.1, -1.5], "RPBE": [-20.5, -17.7, -15.6], "range": [20.3, 17.1, 14.5], "range_without_RPBE": [1.6, 1.6, 1.4]}}}, "in_rev-vdW-DF2": {"apart": {"CH3CH(CH3)OH*": "no bond to the slab", "H*": "H to 3 Rh"}, "along_the_path": {"before": {"eV_against_the_top_on_the_structures_mesh": -0.61, "parting_O11–H12_Å": 0.99, "bonded": "no bond to the slab"}, "top": {"eV_against_the_top_on_the_structures_mesh": 0.0, "parting_O11–H12_Å": 1.53, "bonded": "O to 1 Rh; H to 1 Rh"}, "after": {"eV_against_the_top_on_the_structures_mesh": -0.35, "parting_O11–H12_Å": 3.04, "bonded": "O to 1 Rh; H to 3 Rh"}}, "at_the_top": {"bonds_to_the_slab_Å": {"O11–Rh(s)": [2.15], "H12–Rh(s)": [1.69]}, "own_bonds_Å": {"C1–C5": 1.52, "C5–C7": 1.53, "C5–O11": 1.41}, "bader_charge_e": -0.34, "bader_charges_e": {"C1": 0.01, "C5": 0.53, "C7": 0.02, "O11": -0.95}, "work_function_eV": {"the_layer_alone": 3.09, "with_it": 3.17}, "wavenumbers_cm-1": "433i 93 98 115 150 216 237 268 296 389 436 519 586 817 882 905 912 1022 1103 1110 1141 1260 1286 1321 1338 1392 1411 1425 1440 2539 2850 2924 2940 2980 2987 3026", "to_the_nearest_spectators_Å": ["H10–H(l) 2.20", "H10–H(l) 2.27", "O11–H(l) 2.37"], "structure_Å": "C1 0.00 0.00 3.09; H2 -0.77 0.17 3.87; H3 -0.28 0.60 2.20; H4 0.97 0.37 3.46; C5 0.09 -1.47 2.73; H6 0.98 -1.60 2.04; C7 0.34 -2.34 3.96; H8 1.22 -1.99 4.52; H9 -0.54 -2.30 4.63; H10 0.50 -3.39 3.66; O11 -1.08 -1.93 2.08; H12 -0.64 -3.12 1.24; Rh(s) -1.31 -1.53 -0.02; Rh(s) 0.04 -3.89 -0.10; H(l) -1.29 -4.56 3.14; H(l) 2.30 -4.77 3.81; H(l) -2.78 -0.76 3.26"}}, "notes": ["CH3CH(CH3)OH* is bound differently on the clean face (O to 1 Rh), so the two faces' values are of unlike states.", "Some of the clean face's values are from a cell of another width.", "In RPBE the reactant lies above the free molecule at this structure, so barriers and rates from that state mean little there."], "doubts": ["The barrier to getting through the layer from the gas has no estimate here, and may be what limits this step."], "run_times": ["a search for a fragment's layers with the learned potential PET-MAD (220 atoms): 6,507 s on 16 vCPUs (AMD EPYC).", "anneals by molecular dynamics, and relaxations with a learned potential, and not DFT (160 atoms): 91 s on one shared H100.", "relaxations with a learned potential, and not DFT (160 atoms): 2 s on one shared H100.", "rev-vdW-DF2 relaxation of a slab in our DFT code, 4 runs (160 atoms): 304 to 665 s each on 16 vCPUs (AMD EPYC).", "rev-vdW-DF2 single point on a slab in our DFT code, with a search for lower electronic states, 3 runs (160 to 172 atoms): 145 to 1,406 s each on 16 vCPUs (AMD EPYC, Intel Xeon).", "a search for a fragment's poses with the learned potential PET-MAD (112 atoms): 1,099 s on 16 vCPUs (AMD EPYC).", "a search for a step's saddles with the learned potential PET-MAD, 2 runs (112 to 172 atoms): 800 to 2,290 s each on 16 vCPUs (AMD EPYC, Intel Xeon).", "a search for a fragment's poses among spectators with the learned potential PET-MAD (172 atoms): 985 s on 16 vCPUs (AMD EPYC).", "rev-vdW-DF2 search for a saddle and its ends in our DFT code, with the learned potential PET-MAD choosing the steps (172 atoms): 2,705 s on 16 vCPUs (AMD EPYC).", "r²SCAN+rVV10 single point on a slab in our DFT code, with a search for lower electronic states, 2 runs (160 to 172 atoms): 426 to 1,285 s each on 16 vCPUs (AMD EPYC, Intel Xeon).", "optB88-vdW single point on a slab in our DFT code, with a search for lower electronic states, 2 runs (160 to 172 atoms): 123 to 130 s each on 16 vCPUs (AMD EPYC).", "RPBE single point on a slab in our DFT code, with a search for lower electronic states, 2 runs (160 to 172 atoms): 90 to 175 s each on 16 vCPUs (AMD EPYC).", "rev-vdW-DF2 force constants of an adsorbate by finite differences in our DFT code, 2 runs (172 atoms): 1,571 to 1,950 s each on 16 vCPUs (AMD EPYC, Intel Xeon)."]}